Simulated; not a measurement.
{"formula": "NiZnP", "space_group": "F-43m", "property": "optical response and colour of a metal", "method": {"name": "r²SCAN", "program": "dft", "known_error": "In our tests on 21 metals, its reflectance near 633 nm missed the measured one by 4 percentage points in the median, but by 19 to 28 in copper, TiN and AuAl₂, and in an earlier test by 38 in VN."}, "notes": ["The spectrum is that of independent particles, without local fields or spin–orbit coupling. The free electrons' damping isn't calculated, but taken as 0.1 eV. The transitions between bands are smeared by 0.1 eV, and their lifetimes, which would smooth peaks and dips, are left out.", "A reflectance is a flat surface's at normal incidence, and the colour is that of its mirror reflection in daylight. They and ε are means over polarisations. The film is free-standing and has that mean ε, and the sunlight is AM1.5G. The sphere is far smaller than the wavelength, and a value for a range is a mean over photon energy. The dip is the lowest clear local minimum from 390 to 750 nm, and its place is only rough.", "The lowest plasmon is taken as the first energy at which ε₁ rises through zero with an ε₂ under 2, or under 5 if that zero is sharp. The strongest peak of energy loss can lie far higher."], "values": {"unscreened_plasma_energy_of_free_electrons_eV": 6.48, "lowest_plasmon_eV": 1.74, "interband_onset_eV": null, "width_of_clear_window_above_plasmon_eV": 0.0, "reflectance_percent": {"450 nm": 38, "550 nm": 37, "633 nm": 26, "650 nm": 21}, "permittivity_at_633_nm": {"ε1": 6.8, "ε2": 4.9}, "dip_in_reflectance": {"wavelength_nm": 690, "reflectance_percent": 13}, "interband_ε2": {"0.5 eV": 20, "0.75 eV": 5.6, "1 eV": 3.1, "1.25 eV": 2.2, "1.5 eV": 1.7, "2 eV": 5.6, "3 eV": 15, "5 eV": 11}, "colour_CIELAB": {"L*": 65, "a*": -4, "b*": -4, "C*": 5}, "sunlight_absorbed_by_an_opaque_piece_percent": 41, "daylight_through_a_10_nm_film_percent": 43, "absorption_of_a_small_sphere_in_water_um2_per_um3": {"400 to 700 nm": 11, "700 to 1350 nm": 16}, "mean_interband_ε2_from_800_to_2500_nm": 4.8}, "structure": {"cell": {"a": 5.442}, "sites": [["Ni", "4a", 0, 0, 0], ["Zn", "4c", 0.25, 0.25, 0.25], ["P", "4d", 0.75, 0.75, 0.75]], "relaxed_in": "r²SCAN", "starting_structure": "a calculated one from the Alexandria database"}, "ground_state": {"method": "r²SCAN", "program": "dft", "energy_above_hull_meV_per_atom": 88, "magnetic_order": "none"}, "notes_on_the_results": {"notes": ["With the transitions between bands, the lowest plasmon lies at 1.74 eV, where the mean ε₁ rises through zero and ε₂, with the free electrons' part, is 2.4. With such a loss a zero counts only if its width is under a fifth of its energy, and this one's width is 0.16 eV, which depends on the assumed damping.", "Up to 8 eV, the mean ε₂ of the transitions between bands has local peaks of 25 at 3.2 eV and 12 at 6.4 eV. It is already over 1 at 0.3 eV, the lowest energy that is looked at, so no onset is given. It is over 1 at the plasmon, so no clear window, in which it would stay under 1, opens there.", "Between 0.5 and 5 eV, a small sphere of it in water absorbs with its most prominent peak at 1.63 eV, where its cross-section for each volume is 68 μm² per μm³ and ε is −3.3 + 2.5i. The sphere's plasmon needs ε₁ near −3.5 and a small ε₂."]}, "run_times": {"this_property": ["r²SCAN single point with independent-particle optics (3 atoms, 11×11×11 k-mesh, 37 bands, k·p interpolation between the k-points): 35 s on 4 vCPUs (Intel Xeon)."]}}